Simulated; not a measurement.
{"formula": "La4Ag3In", "space_group": "R-3m", "property": "orbital make-up of the electronic states", "method": {"name": "r²SCAN, with Löwdin's projections of the states", "program": "our DFT code", "known_error": "In our tests on 61 crystals, our DFT code and VASP agreed within 0.05 eV on a centre and 1 point on a share nine times in ten, but another choice of orbitals often changes a share by 10 to 60% of itself, and typically moves a centre by 0.1 eV, or by 0.3 for an early metal's d and 0.7 for a metal's p."}, "notes": ["Our DFT code projects the states on free atoms' orbitals, made orthogonal by Löwdin's method, and our own script averages over energy, so counts and shares are approximate.", "A shell's centre is the mean energy of the middle 80% of its filled states, over all its element's atoms, and its marks are the means around their 10% and 90% points. Its count includes its share of the bonds, so a formally empty shell has one too.", "Energies are from the Fermi level, and states are counted down to −12 eV, or −17 for La 5d, In 5s and In 5p. A shell may have gaps between its marks, so its centre is a mean and needn't be a level. Weight in a distant band can pull a mark far out, and the centre too.", "Densities of states are of both spins, and are converged to about 5%, except beside narrow peaks and in dips. Those at the Fermi level are averaged over about 0.1 eV, so beside a steep edge they take in its tail.", "The rest of the states lies in shells that aren't named, such as most elements' outer s, or in no orbital, as between the atoms. Most metals' empty p shells aren't projected on, so their neighbours' counts and shares take in part of that weight.", "The d shell of La is wide enough to take in part of the neighbours' states, so its weight in the filled states and at the Fermi level can be too high.", "The f shell of La is empty in the free atom, so its count is mixed in from other states, and its weight in the filled states and at the Fermi level depends much on the projection.", "These states are calculated without spin–orbit coupling, which would split In 5p."], "values": {"filled_shells": {"La 5d": {"electrons_per_atom": 2.2, "centre_eV": -1.77, "lower_mark_eV": -4.9, "upper_mark_eV": -0.2}, "La 4f": {"electrons_per_atom": 0.1, "centre_eV": -1.37, "lower_mark_eV": -5.0, "upper_mark_eV": -0.1}, "Ag 4d": {"electrons_per_atom": 9.7, "centre_eV": -5.05, "lower_mark_eV": -5.3, "upper_mark_eV": -4.8}, "In 5s": {"electrons_per_atom": 1.2, "centre_eV": -5.42, "lower_mark_eV": -6.1, "upper_mark_eV": -3.5}, "In 5p": {"electrons_per_atom": 2.3, "centre_eV": -1.39, "lower_mark_eV": -3.4, "upper_mark_eV": -0.5}}, "states_at_the_fermi_level_per_eV_per_atom": 0.86, "mean_states_per_eV_per_atom_in_ranges_from_the_fermi_level": {"−1.5 to 0 eV": 0.71, "−0.3 to 0 eV": 0.7, "0 to 0.3 eV": 1.25, "0 to 1.5 eV": 1.44}, "shares_at_the_fermi_level_percent": {"La 5d": 74, "La 4f": 6, "In 5p": 5, "Ag 4d": 4, "In 5s": 1, "the rest": 11}, "states_at_the_fermi_level_per_eV_per_atom_of_its_element": {"La 5d": 1.28, "La 4f": 0.098, "Ag 4d": 0.085, "In 5s": 0.037, "In 5p": 0.35}}, "structure": {"cell": {"a": 5.452, "c": 26.689}, "sites": [["La", "6c", 0, 0, 0.1208], ["La", "6c", 0, 0, 0.3719], ["Ag", "3a", 0, 0, 0], ["Ag", "6c", 0, 0, 0.2454], ["In", "3b", 0, 0, 0.5]], "relaxed_in": "r²SCAN", "starting_structure": "a calculated one from the Alexandria database"}, "ground_state": {"method": "r²SCAN", "program": "our DFT code", "energy_above_hull_meV_per_atom": 12, "magnetic_order": "none"}, "notes_on_the_results": {"notes": ["Within 1.5 eV of the Fermi level the density of states, per eV and atom and averaged over about 0.1 eV, is highest (4.69) at the upper end of that range. Within 1.5 eV of the Fermi level it is lowest (0.48) at the lower end of that range."]}, "run_times": {"this_property": ["Our DFT code, r²SCAN single point with density of states (8 atoms, 8×8×8 k-mesh, 14×14×14 k-mesh for the density of states): 29 s on 16 vCPUs (AMD EPYC)."]}}